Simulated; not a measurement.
{"formula": "K4AuI3", "space_group": "Cmmm", "property": "electric field gradients and quadrupole couplings", "method": {"name": "r²SCAN+rVV10", "program": "dft", "known_error": "These runs use's own PAW data, which differ from the ground state's."}, "notes": ["The gradients are for atoms at rest. Vzz is the tensor's principal value of largest size. A coupling is the size of eQVzz/h, for the isotope's tabulated quadrupole moment Q (Stone, IAEA, INDC(NDS)-0833, 2021). A site's number counts its element's sites in the structure's order.", "Spin–orbit coupling is left out, which can move the gradients at and beside Au and I. In our tests it moved some heavy elements' by next to nothing, and Bi's in Bi₂Se₃ by over half.", "The remaining notes are on the crystal's structure and ground state.", "In our tests on compounds of Rh, Ir, Pd, Pt or Au with oxygen or a halogen, the gap in r²SCAN+rVV10 was typically 30 to 50% narrower than HSE06's, which may itself be too wide."], "caution": "Some of these results are doubtful; see the notes after them.", "values": {"sites": {"K1": {"Vzz_1e21_V_per_m2": -0.32, "asymmetry": 0.0, "isotope": "39K", "quadrupole_coupling_size_MHz": 0.47, "highest_NQR_line_MHz": 0.235}, "K2": {"Vzz_1e21_V_per_m2": 0.33, "asymmetry": 0.0, "isotope": "39K", "quadrupole_coupling_size_MHz": 0.479, "highest_NQR_line_MHz": 0.24}, "Au": {"Vzz_1e21_V_per_m2": -0.73, "asymmetry": 0.95, "Vzz_axis": "along a", "isotope": "197Au", "quadrupole_coupling_size_MHz": 9.62, "highest_NQR_line_MHz": 5.48}, "I1": {"Vzz_1e21_V_per_m2": 1.87, "asymmetry": 0.54, "isotope": "127I", "quadrupole_coupling_size_MHz": 31.2, "highest_NQR_line_MHz": 8.9}, "I2": {"Vzz_1e21_V_per_m2": 2.35, "asymmetry": 0.81, "isotope": "127I", "quadrupole_coupling_size_MHz": 39.1, "highest_NQR_line_MHz": 10.7}}}, "structure": {"cell": {"a": 9.771, "b": 13.82, "c": 4.888}, "sites": [["K", "4g", 0.2586, 0, 0], ["K", "4j", 0, 0.2546, 0.5], ["Au", "2c", 0.5, 0, 0.5], ["I", "2d", 0, 0, 0.5], ["I", "4e", 0.25, 0.25, 0]], "relaxed_in": "r²SCAN+rVV10", "starting_structure": "a calculated one from the Alexandria database"}, "ground_state": {"method": "r²SCAN+rVV10", "program": "dft", "energy_above_hull_meV_per_atom": 41, "magnetic_order": "none"}, "notes_on_the_results": {"notes": ["By Löwdin's projections in the DFT code, Au's d orbitals hold 9.97 electrons, and dxy + dx²−y² − (dxz + dyz)/2 − dz² is 0.00, with z along the axis of Vzz. These counts move charge from anions to cations, so they compare only between sites with like neighbours, and to about 0.03 electron. A positive imbalance makes Vzz more positive, but uneven p orbitals, which aren't counted, often outweigh it.", "The gradient at Au is less sure than the known error says. Those of linear gold(I) were 11 to 38% too small, and those of square-planar gold(III) up to 1.9 mm/s off, most of all where the measured one is near zero.", "Where the asymmetry is near 1, Vzz's sign and axis say little."]}, "run_times": {"this_property": ["r²SCAN+rVV10 single point with electric field gradients (8 atoms, 120 k-points): 18 s on 4 vCPUs (Intel Xeon).", "r²SCAN+rVV10 single point (8 atoms, 120 k-points): 35 s on 4 vCPUs (Intel Xeon).", "Together these used 3.5 vCPU-minutes."]}}